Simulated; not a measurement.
{"material": "amorphous La₀.₇Al₀.₃O₁.₅ on monolayer WS₂", "family": "amorphous insulators on monolayer channels", "design": {"channel": "WS2", "host": "La", "guest": "Al", "share": 0.3, "nitrogen": 0}, "what": "one periodic stack of amorphous La₀.₇Al₀.₃O₁.₅ and monolayer WS₂, with two interfaces", "formula": "Al13La31W12H8O70S24", "method": "A stack is periodic, with one perfect trigonal prismatic sheet of 12 formula units between the two faces of a film of the insulator. The film was melted and quenched alone by the learned potential PET-MAD, with every mass set to 25 u, and four hydrogens on each face, which extra anions balance (two H₂O in an oxide). Restraints kept it within 21 Å, the anions apart, and each hydrogen on an anion near its face. That potential, with D3's dispersion, laid the sheet on the film and set the stack's height. Then r²SCAN+rVV10 relaxed its atoms for up to about eight steps at Γ, and r²SCAN at one other k-point lined up the sheet and the film's middle by the potentials at their atoms. The insulator's edges are medians over 6 cells of the glass alone, which PET-MAD quenched and r²SCAN relaxed. They are from PBE0 with 1/ε∞ of exact exchange, in one snapshot of PET-MAD's zero-point and 300 K vibrations. The sheet is cut from the 2H crystal, as r²SCAN+rVV10 relaxes that. Its edges are the free sheet's in HSE06, each moved as spin–orbit coupling moves r²SCAN's. The code is our DFT code, but for the crystal, the spin–orbit shifts and the glass's ε∞, which are VASP's.", "check_against_measurements": {"summary": "This method failed its check, against 20 barriers for holes by photoemission on MoS₂ and WS₂ of one or more layers. A change of insulator was 1.31 eV off (root mean square), where 0.5 was allowed and predicting no change gives 1.28. The values were 1.0 eV off, and the worst, one each of TiO₂ and ZnO, 2.5 eV. Three changes of channel on silica were 0.95 eV off, against 0.57. Six conduction edges by internal photoemission were from 0.4 eV too low to 1.4 eV too high. These figures are from before hydrogen was tethered to the anions in the melt. The channel's gap, which the barrier for electrons subtracts, is unchecked, as are the density, the permittivity and the bonds.", "properties": {}}, "caveats": ["The barriers rest on the dipoles of the film's faces, which the potential and the assumed amount of hydrogen set, and the standard errors leave that out. The potential feels no long-range field, and nothing keeps a film unpolarised. So a stack's barriers are for the film's middle, between faces whose own can differ by 2 eV. An insulator that is grown on a sheet may meet it quite differently, and its screening of the sheet's gap isn't included.", "A stack has a gap if r²SCAN gives it over 0.3 eV at its one k-point. The others are averaged in, and the mean is unsound if they are the majority.", "By our own rule, a cell is partly crystallised if its cations' strongest Bragg peak is over half a perfect crystal's. Glassy ones have 0.15 to 0.4 of it, and some lie between.", "The hybrid's gaps of these glasses can miss those of real films by about 2 eV either way. Silica's is 9.9 eV against a measured 8.9 (Afanas'ev and Stesmans, 2000).", "The quick quench leaves defects in some films, such as molecules of water, or silicon with under four anions."], "this_stack": {"electron_barrier_ev": 3.54, "hole_barrier_ev": -0.122, "r2scan_gap_at_one_k_point_ev": 1.105}, "mean_of_all_stacks": {"electron_barrier_ev": 3.271, "hole_barrier_ev": 0.147, "percent_with_a_gap": 100.0}, "partly_crystallised": false, "strongest_bragg_peak_of_the_cations": 0.268, "closest_pair_across_without_hydrogen": {"atoms": "S–O", "angstrom": 2.85}, "hydrogens_on_no_anion": 0, "oxygens_with_two_or_more_hydrogens": 0, "quench_ps": 15.3, "structure_from_learned_potential": {"lattice_angstrom": [[10.97, 0.0, 0.0], [-5.485, 9.5, 0.0], [0.0, 0.0, 25.101]], "sites_fractional": [["W", 0.1877, 0.6764, 0.0506], ["S", 0.8526, 0.3409, 0.9886], ["S", 0.8508, 0.3402, 0.1121], ["W", 0.353, 0.0084, 0.05], ["S", 0.0204, 0.6746, 0.9883], ["S", 0.0203, 0.6776, 0.1111], ["W", 0.1846, 0.1738, 0.051], ["S", 0.8509, 0.8409, 0.9882], ["S", 0.8545, 0.8432, 0.1127], ["W", 0.3524, 0.509, 0.0515], ["S", 0.0192, 0.1753, 0.9884], ["S", 0.0182, 0.1747, 0.113], ["W", 0.5198, 0.8427, 0.0506], ["S", 0.1843, 0.5082, 0.9895], ["S", 0.1848, 0.509, 0.1133], ["W", 0.5197, 0.341, 0.0508], ["S", 0.1863, 0.0091, 0.9873], ["S", 0.1857, 0.0074, 0.1126], ["W", 0.6868, 0.6754, 0.0515], ["S", 0.353, 0.3417, 0.9899], ["S", 0.3515, 0.341, 0.1126], ["W", 0.852, 0.0084, 0.0503], ["S", 0.5212, 0.676, 0.9897], ["S", 0.5194, 0.6756, 0.1135], ["W", 0.6844, 0.1733, 0.0499], ["S", 0.3528, 0.8414, 0.9876], ["S", 0.3532, 0.8429, 0.1127], ["W", 0.852, 0.508, 0.0507], ["S", 0.5186, 0.1754, 0.9874], ["S", 0.5191, 0.1747, 0.1128], ["W", 0.0194, 0.8432, 0.0496], ["S", 0.6858, 0.5093, 0.989], ["S", 0.6864, 0.5075, 0.1129], ["W", 0.0188, 0.341, 0.051], ["S", 0.6858, 0.0076, 0.9875], ["S", 0.6861, 0.0092, 0.1127], ["O", 0.859, 0.6528, 0.6842], ["Al", 0.5306, 0.267, 0.4683], ["O", 0.6686, 0.1319, 0.3639], ["O", 0.2719, 0.8832, 0.2401], ["La", 0.0841, 0.085, 0.3442], ["O", 0.5496, 0.3272, 0.3444], ["La", 0.501, 0.1792, 0.8308], ["La", 0.135, 0.841, 0.8371], ["O", 0.0796, 0.1189, 0.5036], ["O", 0.9326, 0.8065, 0.5149], ["La", 0.1593, 0.4882, 0.4425], ["O", 0.528, 0.2364, 0.7423], ["La", 0.5629, 0.8656, 0.571], ["O", 0.0459, 0.0111, 0.6424], ["O", 0.1355, 0.3078, 0.2976], ["O", 0.9588, 0.8321, 0.3173], ["Al", 0.5183, 0.15, 0.3569], ["La", 0.7915, 0.4143, 0.7265], ["La", 0.2198, 0.5078, 0.636], ["La", 0.4901, 0.4695, 0.5581], ["O", 0.3486, 0.9153, 0.7891], ["O", 0.9887, 0.3921, 0.3639], ["La", 0.4939, 0.0229, 0.7], ["O", 0.736, 0.8742, 0.6438], ["La", 0.6939, 0.3752, 0.2558], ["O", 0.2331, 0.2638, 0.4039], ["O", 0.8008, 0.6751, 0.4117], ["Al", 0.3529, 0.0377, 0.2766], ["La", 0.7094, 0.7807, 0.2956], ["O", 0.8698, 0.0842, 0.3214], ["La", 0.7788, 0.8021, 0.7316], ["O", 0.3699, 0.3794, 0.8056], ["O", 0.0696, 0.9301, 0.4186], ["Al", 0.191, 0.74, 0.5531], ["O", 0.6095, 0.928, 0.7566], ["O", 0.0393, 0.2856, 0.837], ["O", 0.0646, 0.2934, 0.592], ["O", 0.909, 0.515, 0.2084], ["O", 0.6356, 0.4017, 0.8696], ["O", 0.4467, 0.5384, 0.6368], ["Al", 0.7018, 0.0887, 0.2999], ["O", 0.2707, 0.9916, 0.6836], ["O", 0.096, 0.7615, 0.6057], ["O", 0.8061, 0.0898, 0.5551], ["La", 0.3469, 0.7557, 0.3027], ["O", 0.5413, 0.9001, 0.4752], ["Al", 0.9667, 0.2755, 0.3101], ["O", 0.4944, 0.0327, 0.6057], ["O", 0.0076, 0.4614, 0.7041], ["Al", 0.6681, 0.5019, 0.3773], ["O", 0.7722, 0.294, 0.8072], ["La", 0.6019, 0.7357, 0.4413], ["O", 0.6141, 0.7034, 0.5285], ["La", 0.7394, 0.1201, 0.4506], ["O", 0.3186, 0.7002, 0.5764], ["La", 0.0315, 0.7505, 0.2373], ["Al", 0.9692, 0.946, 0.4718], ["O", 0.0959, 0.6171, 0.5022], ["O", 0.4075, 0.6945, 0.8207], ["O", 0.3588, 0.9741, 0.3432], ["O", 0.2389, 0.0842, 0.8392], ["O", 0.7542, 0.8361, 0.8304], ["La", 0.4533, 0.4023, 0.7071], ["O", 0.4757, 0.1257, 0.4262], ["O", 0.0494, 0.6704, 0.396], ["O", 0.271, 0.9083, 0.5228], ["La", 0.1078, 0.7408, 0.6984], ["O", 0.7715, 0.6714, 0.2292], ["La", 0.576, 0.5688, 0.845], ["O", 0.6384, 0.5705, 0.7592], ["Al", 0.9848, 0.2042, 0.5335], ["O", 0.5789, 0.5917, 0.3517], ["O", 0.3537, 0.5134, 0.8925], ["O", 0.0286, 0.8607, 0.7638], ["O", 0.8133, 0.5176, 0.3339], ["O", 0.294, 0.4252, 0.4966], ["O", 0.2755, 0.6702, 0.7076], ["O", 0.4945, 0.3908, 0.2282], ["O", 0.3496, 0.695, 0.3943], ["O", 0.6787, 0.2761, 0.5001], ["O", 0.7374, 0.5202, 0.5671], ["O", 0.0409, 0.5968, 0.8119], ["La", 0.8574, 0.5682, 0.4882], ["O", 0.8876, 0.6986, 0.8763], ["La", 0.3141, 0.8806, 0.437], ["La", 0.2657, 0.0489, 0.5925], ["O", 0.9686, 0.2922, 0.4783], ["La", 0.3716, 0.3874, 0.3093], ["O", 0.5415, 0.1339, 0.2767], ["O", 0.4459, 0.6185, 0.2621], ["O", 0.2679, 0.1338, 0.2853], ["O", 0.5992, 0.9071, 0.2864], ["O", 0.9225, 0.0577, 0.7414], ["O", 0.213, 0.338, 0.7068], ["La", 0.8632, 0.7678, 0.6026], ["O", 0.3804, 0.2324, 0.5063], ["La", 0.2137, 0.2662, 0.8724], ["Al", 0.9835, 0.5421, 0.3446], ["Al", 0.4812, 0.8763, 0.8077], ["O", 0.7339, 0.2139, 0.6732], ["O", 0.0986, 0.6272, 0.2917], ["La", 0.8052, 0.0931, 0.8146], ["La", 0.8675, 0.4616, 0.8714], ["O", 0.8264, 0.2564, 0.2689], ["O", 0.4673, 0.2834, 0.6204], ["Al", 0.9671, 0.7712, 0.3825], ["La", 0.6646, 0.2671, 0.5921], ["La", 0.8993, 0.1232, 0.6518], ["O", 0.8226, 0.9477, 0.4423], ["La", 0.1739, 0.4905, 0.7719], ["O", 0.5763, 0.0153, 0.8537], ["O", 0.6098, 0.4408, 0.4445], ["Al", 0.248, 0.2548, 0.4731], ["La", 0.1496, 0.0897, 0.7306], ["H", 0.4291, 0.3373, 0.2003], ["H", 0.9615, 0.4666, 0.2121], ["H", 0.4407, 0.6006, 0.2243], ["H", 0.7137, 0.6335, 0.198], ["H", 0.8726, 0.7243, 0.9115], ["H", 0.3804, 0.6473, 0.8557], ["H", 0.8268, 0.8228, 0.847], ["H", 0.347, 0.5436, 0.9277]]}, "structure_after_r2scan": {"lattice_angstrom": [[10.97, 0.0, 0.0], [-5.485, 9.5, 0.0], [0.0, 0.0, 25.101]], "sites_fractional": [["W", 0.2153, 0.6752, 0.0541], ["S", 0.8797, 0.3397, 0.9911], ["S", 0.8791, 0.34, 0.1155], ["W", 0.3801, 0.0069, 0.0535], ["S", 0.0492, 0.6743, 0.9909], ["S", 0.0475, 0.6752, 0.115], ["W", 0.2128, 0.1729, 0.0528], ["S", 0.8792, 0.8411, 0.9917], ["S", 0.8818, 0.842, 0.1163], ["W", 0.3797, 0.507, 0.0537], ["S", 0.0452, 0.1734, 0.9908], ["S", 0.0474, 0.1739, 0.1162], ["W", 0.5474, 0.8416, 0.0541], ["S", 0.2118, 0.5073, 0.992], ["S", 0.2133, 0.5068, 0.1167], ["W", 0.5465, 0.3401, 0.0529], ["S", 0.2142, 0.0065, 0.9903], ["S", 0.2137, 0.008, 0.1159], ["W", 0.714, 0.6735, 0.0546], ["S", 0.3799, 0.3409, 0.9903], ["S", 0.3786, 0.3388, 0.1149], ["W", 0.8793, 0.0079, 0.0538], ["S", 0.5491, 0.6754, 0.9923], ["S", 0.5463, 0.6733, 0.1167], ["W", 0.7124, 0.1729, 0.0532], ["S", 0.3811, 0.8405, 0.9909], ["S", 0.3811, 0.8418, 0.1168], ["W", 0.8799, 0.5073, 0.0534], ["S", 0.546, 0.1732, 0.9904], ["S", 0.5466, 0.1744, 0.1161], ["W", 0.048, 0.8419, 0.0529], ["S", 0.7133, 0.5084, 0.9911], ["S", 0.7129, 0.5048, 0.1159], ["W", 0.0463, 0.3401, 0.0539], ["S", 0.7127, 0.0066, 0.9908], ["S", 0.7136, 0.0083, 0.1167], ["O", 0.834, 0.6515, 0.6805], ["Al", 0.5276, 0.2693, 0.4663], ["O", 0.6622, 0.132, 0.3602], ["O", 0.26, 0.8825, 0.2368], ["La", 0.0792, 0.0859, 0.3415], ["O", 0.5464, 0.3291, 0.3428], ["La", 0.4872, 0.1865, 0.8289], ["La", 0.1227, 0.839, 0.8307], ["O", 0.0784, 0.1198, 0.5014], ["O", 0.9203, 0.808, 0.5116], ["La", 0.153, 0.488, 0.4406], ["O", 0.5183, 0.2391, 0.739], ["La", 0.55, 0.8699, 0.5698], ["O", 0.0281, 0.0082, 0.6408], ["O", 0.1291, 0.3088, 0.2968], ["O", 0.955, 0.8332, 0.316], ["Al", 0.5121, 0.1505, 0.355], ["La", 0.7865, 0.4162, 0.7254], ["La", 0.2109, 0.5093, 0.6348], ["La", 0.4767, 0.4705, 0.558], ["O", 0.3478, 0.9416, 0.789], ["O", 0.9785, 0.3883, 0.363], ["La", 0.4805, 0.0203, 0.6994], ["O", 0.7164, 0.8808, 0.6441], ["La", 0.6849, 0.3766, 0.257], ["O", 0.2338, 0.2638, 0.4008], ["O", 0.7987, 0.6765, 0.4099], ["Al", 0.3449, 0.0374, 0.2738], ["La", 0.7052, 0.7878, 0.2968], ["O", 0.8621, 0.082, 0.3176], ["La", 0.7633, 0.8056, 0.731], ["O", 0.3907, 0.3567, 0.8155], ["O", 0.0675, 0.9336, 0.4164], ["Al", 0.1787, 0.7388, 0.5499], ["O", 0.5885, 0.9149, 0.7622], ["O", 0.0204, 0.308, 0.8468], ["O", 0.063, 0.2925, 0.5906], ["O", 0.8991, 0.5095, 0.2054], ["O", 0.6467, 0.3934, 0.8777], ["O", 0.4377, 0.5425, 0.6379], ["Al", 0.6939, 0.0897, 0.2959], ["O", 0.257, 0.9884, 0.6797], ["O", 0.0758, 0.7592, 0.5992], ["O", 0.803, 0.0881, 0.5524], ["La", 0.3413, 0.7548, 0.2999], ["O", 0.5365, 0.8997, 0.4732], ["Al", 0.959, 0.2744, 0.3084], ["O", 0.4799, 0.0349, 0.6037], ["O", 0.9985, 0.4529, 0.6949], ["Al", 0.6661, 0.5054, 0.3761], ["O", 0.7552, 0.2822, 0.8034], ["La", 0.6011, 0.7365, 0.4424], ["O", 0.609, 0.7072, 0.5305], ["La", 0.7355, 0.1221, 0.4485], ["O", 0.3038, 0.7, 0.5763], ["La", 0.0186, 0.7439, 0.2396], ["Al", 0.9655, 0.9495, 0.4689], ["O", 0.0881, 0.6163, 0.4989], ["O", 0.3376, 0.7049, 0.831], ["O", 0.3521, 0.9767, 0.3402], ["O", 0.2149, 0.0732, 0.8559], ["O", 0.7581, 0.8384, 0.8353], ["La", 0.4519, 0.4085, 0.7073], ["O", 0.4729, 0.1273, 0.4243], ["O", 0.0491, 0.6737, 0.3928], ["O", 0.2648, 0.9066, 0.5198], ["La", 0.0854, 0.7421, 0.691], ["O", 0.7557, 0.6669, 0.2293], ["La", 0.5994, 0.5656, 0.8507], ["O", 0.631, 0.5755, 0.7638], ["Al", 0.9819, 0.2031, 0.532], ["O", 0.5761, 0.594, 0.3512], ["O", 0.3765, 0.5281, 0.8906], ["O", 0.0168, 0.866, 0.7602], ["O", 0.81, 0.5195, 0.332], ["O", 0.2894, 0.426, 0.4927], ["O", 0.2603, 0.6821, 0.7073], ["O", 0.4852, 0.3941, 0.2262], ["O", 0.3457, 0.6943, 0.3893], ["O", 0.6757, 0.2792, 0.4987], ["O", 0.7215, 0.5193, 0.5652], ["O", 0.9982, 0.5815, 0.7968], ["La", 0.8492, 0.5683, 0.4881], ["O", 0.8949, 0.6858, 0.8801], ["La", 0.3103, 0.8801, 0.4343], ["La", 0.2564, 0.0477, 0.5884], ["O", 0.966, 0.2901, 0.4765], ["La", 0.3661, 0.3929, 0.3125], ["O", 0.5341, 0.1339, 0.2726], ["O", 0.4389, 0.6173, 0.2613], ["O", 0.2647, 0.139, 0.2806], ["O", 0.5929, 0.9092, 0.281], ["O", 0.9083, 0.0642, 0.741], ["O", 0.2152, 0.3489, 0.7147], ["La", 0.8389, 0.7707, 0.5985], ["O", 0.3776, 0.2347, 0.5044], ["La", 0.2087, 0.2756, 0.8697], ["Al", 0.9785, 0.5405, 0.3437], ["Al", 0.4615, 0.881, 0.8125], ["O", 0.7186, 0.2117, 0.6711], ["O", 0.0897, 0.6194, 0.2889], ["La", 0.789, 0.0863, 0.8159], ["La", 0.8765, 0.4417, 0.8669], ["O", 0.8216, 0.258, 0.2657], ["O", 0.451, 0.2857, 0.6203], ["Al", 0.9654, 0.7735, 0.3815], ["La", 0.6484, 0.2708, 0.5912], ["La", 0.8814, 0.1292, 0.6498], ["O", 0.8208, 0.9517, 0.438], ["La", 0.1565, 0.5011, 0.7672], ["O", 0.5661, 0.0137, 0.8589], ["O", 0.6056, 0.4427, 0.4425], ["Al", 0.2452, 0.2556, 0.4704], ["La", 0.1349, 0.0909, 0.722], ["H", 0.4065, 0.3035, 0.2164], ["H", 0.9471, 0.4597, 0.2161], ["H", 0.4367, 0.5832, 0.2258], ["H", 0.6777, 0.6155, 0.2052], ["H", 0.8875, 0.7197, 0.9146], ["H", 0.3562, 0.6476, 0.8563], ["H", 0.8386, 0.8336, 0.8484], ["H", 0.3755, 0.5753, 0.9226]]}, "definitions": "The barrier for holes is the channel's valence edge less the insulator's, and that for electrons is the insulator's conduction edge less the channel's. By our own rule, the glass's valence edge passes over one filled level for every 20 anions, which in oxides usually puts it 0.2 to 0.7 eV under the highest, and with nitrogen can put it further. Its conduction edge passes over up to as many empty levels that are spread over fewer than ten atoms.", "run_times": ["r²SCAN and HSE06 on the channel in our DFT code, 2 runs (3 to 12 atoms): 22 to 28 s each on 16 vCPUs (AMD EPYC, Intel Xeon).", "melt, quench and vibrations of the glass with PET-MAD, 6 runs (100 atoms): 1,392 to 1,941 s each on 4 vCPUs (AMD EPYC).", "r²SCAN relaxation of the glass in our DFT code, 6 runs (100 atoms): 110 to 1,092 s each on 16 vCPUs (AMD EPYC, Intel Xeon).", "levels of the glass in our DFT code, once with HSE06 and twice with dielectric-dependent PBE0, 6 runs (100 atoms): 223 to 820 s each on 16 vCPUs (AMD EPYC, Intel Xeon).", "melt and quench of the film with PET-MAD, 16 runs (122 atoms): 1,803 to 2,709 s each on 4 vCPUs (AMD EPYC).", "relaxation of the sheet on the film with PET-MAD and D3, 16 runs (158 atoms): 371 to 807 s each on 4 vCPUs (AMD EPYC).", "r²SCAN+rVV10 relaxation of the stack in our DFT code, 16 runs (158 atoms): 86 to 162 s each on 16 vCPUs (AMD EPYC)."]}